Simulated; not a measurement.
{"formula": "LiVO(PO4)", "space_group": "Pnma", "property": "relaxed structure and formation energy", "method": {"name": "r²SCAN+U (U = 1 eV on V)", "program": "dft", "known_error": "On oxides and halides with a U in our tests, it missed measured formation enthalpies by 0.03 eV per atom and volumes by 1% on average. Its competing phases and elements may have used any of our builds. Put on one zero, their energies agreed within 0.13 meV per atom in nine of ten, but about one magnetic run in fifty ended in another state."}, "notes": ["A learned potential took the relaxation's first steps, and DFT finished it. No distortion of lower symmetry was looked for, except any that an order of spins or orbitals brings, so the crystal may be unstable against one.", "The hull is built from a list of measured and predicted phases of these elements, in the same method. Most of those were relaxed by a learned potential and then loosely by DFT, which in a few left the potential's cell as it was.", "The energies of the metals with a U, and of O₂, F₂ and Cl₂, each have a shift that is fitted to measured formation enthalpies.", "A label such as O1 counts that element's sites, in the structure's order.", "The formation energy is relative to bcc Li, V's fitted energy, black P (measured enthalpies usually start from red P or else from white P, which lies higher) and O₂'s fitted energy.", "In our tests on six oxides and oxyhalides of Ti or V with one d electron, the gap in r²SCAN with a U was 0.1 to 0.7 eV too narrow in three, but about 0.8 too wide in the three whose measured gaps are only 0.1 to 0.2 eV.", "r²SCAN+U can choose the wrong magnetic order, or give one to a crystal that really has none.", "A U can give moments to a compound with one d electron that really has none, as it does the metal SrVO₃, and VO₂, whose ions really pair."], "caution": "Some of these results are doubtful; see the notes after them.", "structure": {"cell": {"a": 7.374, "b": 6.297, "c": 7.215}, "sites": [["Li", "4a", 0, 0, 0], ["V", "4c", 0.1716, 0.25, 0.2792], ["P", "4c", 0.3744, 0.25, 0.8742], ["O", "4c", 0.0467, 0.25, 0.5097], ["O", "4c", 0.2035, 0.25, -0.0012], ["O", "4c", 0.3864, 0.25, 0.3413], ["O", "8d", 0.1286, 0.5555, 0.245]], "relaxed_in": "r²SCAN+U (U = 1 eV on V)", "before_relaxation": {"source": "a calculated one from the Materials Project", "space_group": "Pnma", "cell": {"a": 7.554, "b": 6.368, "c": 7.294}, "sites": [["Li", "4a", 0, 0, 0], ["V", "4c", 0.171, 0.25, 0.2806], ["P", "4c", 0.3745, 0.25, 0.8763], ["O", "4c", 0.0442, 0.25, 0.5098], ["O", "4c", 0.2071, 0.25, 0.0009], ["O", "4c", 0.3867, 0.25, 0.3461], ["O", "8d", 0.1288, 0.5564, 0.2469]]}}, "values": {"formation_energy_eV_per_atom": -2.584, "energy_above_hull_meV_per_atom": 0, "band_gap_eV": 1.78, "gap_is_direct": false, "least_direct_gap_eV": 1.79, "density_g_per_cm3": 3.35, "volume_Å3_per_atom": 10.47, "magnetic_order": "antiferromagnetic", "kind_of_order_is_decided_in_this_method": true, "net_moment_μB_per_formula_unit": 0.0, "dimensions_of_bonding": 3, "is_polar": false, "nearest_neighbours_Å": {"P–O": 1.52, "V–O": 1.65, "Li–O": 2.04}, "neighbours": {"Li": "6 O (2 at 2.04, 2 at 2.12 and 2 at 2.17 Å) [LiO₆ octahedron, angles 75 to 105°]", "V": "6 O (1 at 1.65 and 5 at 1.90 to 2.28 Å) [VO₆ octahedron, uneven bonds, angles 74 to 103°]", "P": "4 O (1 at 1.52, 2 at 1.54 and 1 at 1.55 Å)", "O1": "1 P at 1.52 Å and 1 V at 1.90 Å (P–O–V 152°)", "O2": "1 P at 1.55 Å, 1 V at 2.04 Å and 2 Li at 2.17 Å", "O3": "2 V at 1.65 and 2.28 Å and 2 Li at 2.12 Å", "O4": "1 P at 1.54 Å, 1 V at 1.97 Å and 1 Li at 2.04 Å"}, "shortest_distances_of_other_pairs_Å": {"Li–V": 2.85, "Li–Li": 3.15, "V–V": 3.71}, "lowest_mixture_of_other_formulas": [{"formula": "Li2V2(PO4)3", "space_group": "P2_1/c", "share_of_atoms": 0.648, "formation_energy_eV_per_atom": -2.573, "structure_is_from": "the Materials Project"}, {"formula": "LiV2O5", "space_group": "Pnma", "share_of_atoms": 0.182, "formation_energy_eV_per_atom": -2.46, "structure_is_from": "the Materials Project"}, {"formula": "Li3PO4", "space_group": "Pmn2_1", "share_of_atoms": 0.091, "formation_energy_eV_per_atom": -2.662, "structure_is_from": "the Materials Project"}, {"formula": "VO(PO4)", "space_group": "P4/n", "share_of_atoms": 0.08, "formation_energy_eV_per_atom": -2.397, "structure_is_from": "the Materials Project"}], "energy_above_that_mixture_meV_per_atom": -37}, "notes_on_the_results": {"notes": ["Through its 6 O, Li shares faces with 2 V, edges with 2 Li, and corners with 2 V and 4 P. Through its 6 O, V shares faces with 2 Li, and corners with 2 Li, 2 V (V–O–V 142°) and 4 P. Through its 4 O, P shares corners with 4 Li and 4 V.", "Another structure of this formula, one from the Materials Project in space group Aem2, lies 37 meV per atom above the crystal.", "The relaxed crystal is itself among the listed phases, one from the Materials Project, and the Materials Project or the COD lists a sample in its space group.", "Occupations of the d shells' natural orbitals, out of 1 for each spin, with U = 1 eV on V: V, majority 0.99, 0.35, 0.27, 0.26, 0.23 and minority 0.31, 0.24, 0.21, 0.20, 0.09.", "The electrons with a U may settle in several states, and this is the lowest that a search found in this cell.", "The band gap is indirect, from the zone-boundary point k = (0, 0, 0.5) to the zone-boundary point k = (0, 0.5, 0.5). The least direct gap lies at the zone-boundary point k = (0, 0.5, 0.5). Here k is in the reciprocal axes of the conventional cell."]}, "run_times": {"relaxation_and_ground_state": ["The learned potential PET-OMat, first guess at the structure, which DFT may not use (32 atoms): 14 s on 4 vCPUs (AMD EPYC).", "r²SCAN+U single point, 10 runs (32 atoms): from 12 s (36 k-points, light settings) to 56 s (36 k-points, spin-polarised, light settings) on 4 vCPUs (AMD EPYC), summing to 5.3 min.", "r²SCAN+U single point, 13 runs (spin-polarised): from 13 s (32 atoms, 36 k-points, light settings) to 41 s (32 atoms, 120 k-points) on 16 vCPUs (AMD EPYC), summing to 4.9 min.", "r²SCAN+U search for the lowest filling of the orbitals, 2 runs (32 atoms, 8 k-points, spin-polarised, light settings): 20 to 48 s each on 4 vCPUs (AMD EPYC).", "r²SCAN+U relaxation (32 atoms, 36 k-points, spin-polarised, 7 steps): 22 s on 16 vCPUs (AMD EPYC).", "r²SCAN+U single point with band energies, 2 runs (32 atoms, 120 k-points, spin-polarised): 45 s (bands at 25 k-points) and 50 s (bands at 55 k-points) on 16 vCPUs (AMD EPYC).", "Together these used 2.3 vCPU-hours."]}}